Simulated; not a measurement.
{"formula": "Fe3O2(BO3)", "space_group": "Pnma", "property": "relaxed structure and formation energy", "method": {"name": "r²SCAN+U (U = 2.5 eV on Fe)", "program": "dft", "known_error": "On oxides and halides with a U in our tests, it missed measured formation enthalpies by 0.03 eV per atom and volumes by 1% on average. Its competing phases and elements may have used any of our builds. Put on one zero, their energies agreed within 0.13 meV per atom in nine of ten, but about one magnetic run in fifty ended in another state."}, "notes": ["The hull is built from a list of measured and predicted phases of these elements, in the same method. Most of those were relaxed by a learned potential and then loosely by DFT, which in a few left the potential's cell as it was.", "The energies of the metals with a U, and of O₂, F₂ and Cl₂, each have a shift that is fitted to measured formation enthalpies.", "A label such as Fe1 counts that element's sites, in the structure's order.", "The formation energy is relative to Fe's fitted energy, α-rhombohedral B and O₂'s fitted energy.", "Its gap is called direct or indirect in the zone of the magnetic cell, which is twice as large as the crystal's primitive cell and folds its bands.", "In our tests on oxides, the gap in r²SCAN with a U missed measured ones by 0.5 eV on average, and was about as often too wide as too narrow.", "r²SCAN+U can choose the wrong magnetic order, or give one to a crystal that really has none."], "caution": "Some of these results are doubtful; see the notes after them.", "values": {"formation_energy_eV_per_atom": -1.913, "energy_above_hull_meV_per_atom": 0, "band_gap_eV": 0.43, "gap_is_direct": true, "least_direct_gap_eV": 0.43, "density_g_per_cm3": 4.76, "volume_Å3_per_atom": 10.0, "magnetic_order": "antiferromagnetic", "kind_of_order_is_decided_in_this_method": true, "net_moment_μB_per_formula_unit": 0.0, "dimensions_of_bonding": 3, "is_polar": false, "nearest_neighbours_Å": {"B–O": 1.37, "Fe–O": 1.95}, "neighbours": {"Fe1 and Fe5": "6 O at 1.95 to 2.23 Å [FeO₆ octahedron, uneven bonds, angles 80 to 103°]", "Fe2 and Fe3": "6 O at 2.04 to 2.14 Å and 1 Fe at 2.61 Å [FeO₆ octahedron, angles 81 to 101°]", "Fe4": "6 O (2 at 1.98, 2 at 2.06 and 2 at 2.09 Å) [FeO₆ octahedron, angles 84 to 102°]", "B1 and B2": "3 O at 1.37 to 1.38 Å", "O1, O2, O3, O4, O5 and O6": "1 B at 1.37 to 1.38 Å and 3 Fe at 2.04 to 2.23 Å", "O7": "5 Fe at 2.09 to 2.14 Å", "O8": "4 Fe at 1.95 to 2.07 Å"}, "lowest_mixture_of_other_formulas": [{"formula": "Fe2O(BO3)", "space_group": "P2_1/c", "share_of_atoms": 0.778, "formation_energy_eV_per_atom": -2.018, "structure_is_from": "the Materials Project"}, {"formula": "Fe3O4", "space_group": "Imma", "share_of_atoms": 0.194, "formation_energy_eV_per_atom": -1.65, "structure_is_from": "the Materials Project"}, {"formula": "Fe", "share_of_atoms": 0.028}], "energy_above_that_mixture_meV_per_atom": -22}, "measured": ["Measured at an unlisted temperature, in space group Pbam: a = 9.463 Å, b = 12.305 Å and c = 3.073 Å (American Mineralogist 68, 827, 1983; COD 9000890). The relaxed volume is 0.7% larger. The relaxed crystal is less symmetric than the measured one: its cell's shape differs by strains of up to 0.5%, and its atoms are displaced by up to 0.12 Å. The measured crystal has half as many atoms in its primitive cell.", "Measured on Fe3BO5 (paigeite, Pbam): density 4.7 g/cm³.", "Measured on Fe3BO5 (Pbam): volume 9.94 Å³/atom (diffraction).", "Measured on Fe3BO5 (Pbam): volume 10.14 Å³/atom (diffraction)."], "structure": {"cell": {"a": 12.278, "b": 6.187, "c": 9.483}, "sites": [["Fe", "4a", 0, 0, 0], ["Fe", "4c", 0.0027, 0.25, 0.4877], ["Fe", "4c", 0.1097, 0.25, 0.2502], ["Fe", "4c", 0.3854, 0.25, 0.7397], ["Fe", "8d", 0.2266, 0.5035, 0.4997], ["B", "4c", 0.1371, 0.25, 0.7636], ["B", "4c", 0.3602, 0.25, 0.2702], ["O", "4c", 0.0417, 0.25, 0.8402], ["O", "4c", 0.137, 0.25, 0.6188], ["O", "4c", 0.2349, 0.25, 0.8357], ["O", "4c", 0.2627, 0.25, 0.3422], ["O", "4c", 0.3612, 0.25, 0.1252], ["O", "4c", 0.457, 0.25, 0.3437], ["O", "8d", 0.0789, 0.5103, 0.3884], ["O", "8d", 0.1406, -0.0025, 0.1122]], "relaxed_in": "r²SCAN+U (U = 2.5 eV on Fe)", "before_relaxation": {"source": "a calculated one from the Materials Project", "space_group": "Pnma", "cell": {"a": 12.57, "b": 6.109, "c": 9.456}, "sites": [["Fe", "4a", 0, 0, 0], ["Fe", "4c", 0.0022, 0.25, 0.4967], ["Fe", "4c", 0.1112, 0.25, 0.244], ["Fe", "4c", 0.3883, 0.25, 0.7401], ["Fe", "8d", 0.2219, 0.5122, 0.5], ["B", "4c", 0.1396, 0.25, 0.7707], ["B", "4c", 0.3585, 0.25, 0.2773], ["O", "4c", 0.0449, 0.25, 0.8465], ["O", "4c", 0.1414, 0.25, 0.6245], ["O", "4c", 0.2354, 0.25, 0.8438], ["O", "4c", 0.2629, 0.25, 0.3499], ["O", "4c", 0.3591, 0.25, 0.1304], ["O", "4c", 0.4545, 0.25, 0.3502], ["O", "8d", 0.0777, 0.5043, 0.3902], ["O", "8d", 0.1428, 0.0016, 0.1032]]}}, "notes_on_the_results": {"notes": ["DFT reaches this structure both by itself and after a learned potential has taken the relaxation's first steps. No distortion of lower symmetry was looked for, except any that an order of spins or orbitals brings, so the crystal may be unstable against one.", "Through its 6 O, each Fe shares edges with 6 to 8 Fe, and corners with 2 to 4 Fe (Fe–O–Fe 115 to 162°) and 2 to 4 B. Through its 3 O, each B shares corners with 9 Fe.", "Another structure of this formula, a measured one (COD 9000890) in space group Pbam, is level with the crystal, and has nearly the same volume.", "The lowest calculated mixture of competing phases rests on the fitted energy of Fe, with which that metal's compounds are usually off by 0.1 eV for each of its atoms, and seldom by over 0.3. Alloys and other metal-rich compounds of Fe are left out in r²SCAN+U, and one of them might lower the mixture.", "In rougher runs, whose k-points may differ, another magnetic order lies only 1.0 meV per Fe above the one that is given, and has a gap in r²SCAN+U that is about 0.4 eV wider.", "Occupations of the d shells' natural orbitals, out of 1 for each spin, with U = 2.5 eV on Fe: Fe1, majority 1.00 × 3, 0.99 × 2 and minority 0.98, 0.14, 0.07, 0.04, 0.03; Fe2, majority 1.00 × 3, 0.99 × 2 and minority 0.59, 0.19, 0.16, 0.05 × 2; Fe3, majority 1.00 × 3, 0.99 × 2 and minority 0.48, 0.20, 0.18, 0.06, 0.05; Fe4, majority 1.00 × 3, 0.99 × 2 and minority 0.27, 0.25, 0.11, 0.09, 0.07. Other sites are left out.", "The electrons with a U may settle in several states, and this is the lowest that a search found in this cell."]}, "run_times": {"relaxation_and_ground_state": ["The learned potential PET-OMat, first guess at the structure, which DFT may not use (72 atoms): 13 s on 4 vCPUs (AMD EPYC).", "r²SCAN+U single point, 105 runs: from 15 s (72 atoms, 16 k-points, light settings) to 6.0 min (144 atoms, 30 k-points, spin-polarised) on 16 vCPUs, summing to 1.9 h.", "r²SCAN+U search for the lowest filling of the orbitals, 2 runs (4 k-points, spin-polarised, light settings): 15 min (144 atoms) and 24 min (72 atoms) on 16 vCPUs.", "r²SCAN+U relaxation, 10 runs (spin-polarised): from 2.0 min (72 atoms, 60 k-points, 2 steps) to 13 min (144 atoms, 16 k-points, 11 steps) on 16 vCPUs, summing to 56 min.", "r²SCAN+U search for the lowest filling of the orbitals, with its SCF unconverged (72 atoms, 4 k-points, spin-polarised, light settings): 10 min on 4 vCPUs (AMD EPYC).", "r²SCAN+U single point with band energies, 2 runs (144 atoms, 30 k-points, spin-polarised): 4.6 min (bands at 4 k-points) and 10 min (bands at 36 k-points) on 16 vCPUs (AMD EPYC).", "Together these used 60 vCPU-hours."]}}